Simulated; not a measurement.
{"formula": "LaNiRhSb2", "space_group": "P4/nmm", "property": "orbital make-up of the electronic states", "method": {"name": "r²SCAN, with Löwdin's projections of the states", "program": "our DFT code", "known_error": "In our tests on 61 crystals, our DFT code and VASP agreed within 0.05 eV on a centre and 1 point on a share nine times in ten, but another choice of orbitals often changes a share by 10 to 60% of itself, and typically moves a centre by 0.1 eV, or by 0.3 for an early metal's d and 0.7 for a metal's p."}, "notes": ["Our DFT code projects the states on free atoms' orbitals, made orthogonal by Löwdin's method, and our own script averages over energy, so counts and shares are approximate.", "A shell's centre is the mean energy of the middle 80% of its filled states, over all its element's atoms, and its marks are the means around their 10% and 90% points. Its count includes its share of the bonds, so a formally empty shell has one too.", "Energies are from the Fermi level, and states are counted down to −12 eV, or −17 for La 5d, Sb 5s and Sb 5p. A shell may have gaps between its marks, so its centre is a mean and needn't be a level. Weight in a distant band can pull a mark far out, and the centre too.", "Densities of states are of both spins, and are converged to about 5%, except beside narrow peaks and in dips. Those at the Fermi level are averaged over about 0.1 eV, so beside a steep edge they take in its tail.", "The rest of the states lies in shells that aren't named, such as most elements' outer s, or in no orbital, as between the atoms. Most metals' empty p shells aren't projected on, so their neighbours' counts and shares take in part of that weight.", "The d shell of La is wide enough to take in part of the neighbours' states, so its weight in the filled states and at the Fermi level can be too high.", "The f shell of La is empty in the free atom, so its count is mixed in from other states, and its weight in the filled states and at the Fermi level depends much on the projection.", "These states are calculated without spin–orbit coupling, which would split Sb 5p.", "The remaining notes are on the crystal's structure and ground state.", "The magnetic orders were compared without spin–orbit coupling, which is strong on Rh, and can change which is lowest."], "caution": "The crystal's structure or ground state is in some doubt; see the notes after the results.", "structure": {"origin_choice": 2, "cell": {"a": 4.524, "c": 10.209}, "sites": [["La", "2c", 0.25, 0.25, 0.2466], ["Ni", "2c", 0.25, 0.25, 0.6162], ["Rh", "2a", 0.75, 0.25, 0], ["Sb", "2b", 0.75, 0.25, 0.5], ["Sb", "2c", 0.25, 0.25, 0.8622]], "relaxed_in": "r²SCAN", "starting_structure": "a calculated one from the Open Quantum Materials Database"}, "values": {"filled_shells": {"La 5d": {"electrons_per_atom": 2.2, "centre_eV": -2.72, "lower_mark_eV": null, "upper_mark_eV": -0.4}, "La 4f": {"electrons_per_atom": 0.2, "centre_eV": -1.84, "lower_mark_eV": -5.0, "upper_mark_eV": -0.2}, "Ni 3d": {"electrons_per_atom": 9.0, "centre_eV": -2.15, "lower_mark_eV": -3.7, "upper_mark_eV": -1.1}, "Rh 4d": {"electrons_per_atom": 8.4, "centre_eV": -2.61, "lower_mark_eV": -4.5, "upper_mark_eV": -1.1}, "Sb 5s": {"electrons_per_atom": 1.5, "centre_eV": -10.08, "lower_mark_eV": -11.6, "upper_mark_eV": -5.2}, "Sb 5p": {"electrons_per_atom": 3.4, "centre_eV": -3.83, "lower_mark_eV": -6.0, "upper_mark_eV": -1.1}}, "states_at_the_fermi_level_per_eV_per_atom": 0.38, "mean_states_per_eV_per_atom_in_ranges_from_the_fermi_level": {"−1.5 to 0 eV": 0.64, "−0.3 to 0 eV": 0.53, "0 to 0.3 eV": 0.36, "0 to 1.5 eV": 0.44}, "shares_at_the_fermi_level_percent": {"Rh 4d": 28, "Sb 5p": 23, "La 5d": 19, "Ni 3d": 16, "Sb 5s": 4, "La 4f": 4, "the rest": 6}, "states_at_the_fermi_level_per_eV_per_atom_of_its_element": {"La 5d": 0.35, "La 4f": 0.074, "Ni 3d": 0.31, "Rh 4d": 0.54, "Sb 5s": 0.04, "Sb 5p": 0.22}}, "ground_state": {"method": "r²SCAN", "program": "our DFT code", "energy_above_hull_meV_per_atom": 0, "magnetic_order": "antiferromagnetic", "kind_of_order_is_decided_in_this_method": false}, "notes_on_the_results": {"notes": ["Part of La 5d lies far down, among the s bands, which pull its lower mark down to −8.1 eV, so that isn't given as a value.", "Within 1.5 eV of the Fermi level the density of states, per eV and atom and averaged over about 0.1 eV, is highest (1.26) at the lower end of that range. Within 1.5 eV of the Fermi level it is lowest (0.27) at +1.20 eV.", "The remaining notes are on the crystal's structure and ground state.", "The magnetic order is undecided, since the lowest states are too close to rank with confidence. DFT often gives a metal weak moments that the real one lacks, so this one's may not be real."]}, "run_times": {"this_property": ["Our DFT code, r²SCAN single point with density of states (20 atoms, 192 k-points, 900-point k-mesh for the density of states, spin-polarised): 88 s on 16 vCPUs (AMD EPYC)."]}}